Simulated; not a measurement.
{"formula": "RbMgF3", "space_group": "P6_3/mmc", "property": "point defect", "of": {"defect": "Ba on Rb's site", "site": ["Rb", "2b", 0, 0, 0.25]}, "method": {"name": "HSE06 supercell at one k-point, with the atoms held where r²SCAN left them after a search in PBEsol, and corrected for its size", "program": "VASP 6.6.1, with our DFT code for the band gap and the permittivities, and pydefect 0.10.1 for the correction"}, "notes": ["Charges from +1 to −1 were calculated, in a supercell of 90 atoms whose images lie 10.1 Å apart. There, at one mean-value k-point, away from Γ, VASP relaxed eleven defect structures with PBEsol, and then, with r²SCAN, the best at each charge that the defect held. A relaxation stops, often at its first step in the second functional, once it is predicted to gain under 4 meV more in the first or 8 meV in the second, and that gain is counted. One that runs out of steps may have up to 50 meV left. The size correction (after Kumagai and Oba) uses a static permittivity of 5.6 to 6.0 by axis. Of two sites it is on the one that is lowest at a charge of +1, by 0.11 eV in PBEsol. Its other charges were started only there, and on another site its levels may differ.", "Only the nearest neighbours are listed, so longer bonds may be left out.", "The remaining notes are on the crystal's structure and ground state.", "The gap of a halide in r²SCAN is typically 25 to 35% too narrow, by our tests."], "caution": "Some of these results are doubtful; see the notes after them.", "values": {"host_band_gap_eV": 9.3, "stable_charges": [1, 0], "further_charges_may_be_stable": true, "transition_levels": [{"charges": "+1/0", "above_valence_band_eV": null, "below_conduction_band_eV": null}]}, "structure": {"cell": {"a": 5.827, "c": 14.191}, "sites": [["Rb", "2b", 0, 0, 0.25], ["Rb", "4f", "1/3", "2/3", 0.0977], ["Mg", "2a", 0, 0, 0], ["Mg", "4f", "1/3", "2/3", 0.6528], ["F", "6h", 0.5202, 0.0404, 0.25], ["F", "12k", 0.1659, 0.3318, 0.5797]], "relaxed_in": "r²SCAN", "starting_structure": "a calculated one from the Materials Project"}, "ground_state": {"method": "r²SCAN", "program": "our DFT code", "energy_above_hull_meV_per_atom": 0, "magnetic_order": "none"}, "notes_on_the_results": {"notes": ["VASP then ran HSE06 on two of the defect's structures and on the perfect cell, with the atoms held. Those are the states that were stable in r²SCAN or might become so, and the hybrid hasn't tested any other charge. The valence-band top is the perfect cell's highest level, moved by r²SCAN's step from its k-point to the true top, and the gap of 9.3 eV is HSE06's by our DFT code.", "As the Fermi level rises through the gap, the defect's charge goes from +1 to 0. (+1/0) isn't settled: at a charge of 0, the study in r²SCAN, with self-interaction taken out, traps its electron, and the hybrid binds it less than that study does, and by under 0.6 eV if at all, on a structure from that study. It isn't known whether the defect can turn negative.", "Counting from the valence-band top, the study from r²SCAN's energies, in the same gap, has (+1/0) at 8.67 eV. That study's energy at a charge of 0 isn't plain r²SCAN's, whose self-interaction tends to spread a carrier. The trapped electron's energy is taken from its orbital, as calculated in the same structure without that carrier.", "At a charge of +1, it has 12 F at 2.81 to 2.87 Å and 2 Mg at 3.56 to 3.59 Å, where Rb had 12 F at 2.93 Å and 2 Mg at 3.55 Å.", "With self-interaction taken out, the study in r²SCAN traps an electron 0.62 eV from the conduction-band bottom, at a charge of 0. Methods can differ by half an eV or more on such a carrier, even on one structure.", "At a charge of −1 the extra electrons spread widely from each of the search's usual starting structures that settled in PBEsol, whose conduction band lies too low. So four distorted starting structures were relaxed again at a k-point where that band lies 0.90 eV higher. None gave a settled structure with those electrons localised in the gap. A DX centre isn't ruled out.", "These further numbers aren't settled. A state at a charge of 0 isn't counted, since a carrier is bound less than in r²SCAN with its self-interaction taken out. If it is counted, then by HSE06's own states, at +1 and 0, (+1/0) lies 0.29 eV inside the conduction band.", "No starting structure put a second electron into the first one's distortion, so a state with two may lie lower than any here, which would deepen its level or add one.", "HSE06 often makes so wide a gap too narrow, by a few tenths of an eV or, in the widest, by over 2 eV, so levels may lie further from one edge or both than is given, and one just inside the true gap may be missed.", "Another form of this crystal is 4 meV per atom lower, so this one may be unstable to a distortion that this supercell can't hold."], "on_the_method": {"known_error": "Twenty donors' levels were 0.13 eV from measured ones on average, but the eight deeper than 0.1 eV were 0.3 off and the worst 1.2."}}, "run_times": {"this_property": ["Our DFT code, r²SCAN single point (30 atoms, 32 k-points): 17 s on 4 vCPUs (AMD EPYC).", "Our DFT code, HSE06 single point (30 atoms, 32 k-points): 97 s on 16 vCPUs (AMD EPYC).", "Our DFT code, r²SCAN single point with band energies (30 atoms, 50 k-points, bands at 4 k-points): 20 s on 4 vCPUs (AMD EPYC).", "Our DFT code, r²SCAN DFPT Γ-point phonons, permittivity and Born charges with their ground state (30 atoms, 32 k-points, further k-points of its own for the field's response): 47 s on 16 vCPUs (AMD EPYC).", "pydefect, finite-size charge corrections, 16 runs: 2 to 4 s each on 4 vCPUs, summing to 44 s.", "Its runs, timed or not, include those on the perfect crystal, and the semilocal search for the defect's structures."]}}